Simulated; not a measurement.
{"formula": "La4IrSn3", "space_group": "Pmm2", "property": "Bader charges", "method": {"name": "r²SCAN, with Bader's analysis of the density", "program": "our DFT code", "known_error": "In our tests on over 100 crystals, our DFT code's and VASP's mean charges of an element differed by 0.01 e in the median, and by about 0.3 e at most, in perchlorates, where our DFT code's match a calculation with all the electrons."}, "notes": ["Sites are numbered by element in the order of the structure's list, and are given only where an element's atoms differ by 0.05 e or more.", "A Bader charge is not an oxidation state: in a salt it's usually smaller, and in an alloy it also counts how the atoms share the space.", "Our own script averages the atoms' charges, and gives any maximum of the density on a bond between two like atoms of a non-metal or metalloid to those atoms.", "Electrons between the atoms, as in an electride, count as an atom's unless the density has a maximum there.", "The values leave out spin–orbit coupling."], "structure": {"cell": {"a": 4.556, "b": 4.68, "c": 11.355}, "sites": [["La", "1a", 0, 0, 0], ["La", "1b", 0, 0.5, 0.4359], ["La", "1c", 0.5, 0, 0.6822], ["La", "1d", 0.5, 0.5, 0.1883], ["Ir", "1a", 0, 0, 0.2443], ["Sn", "1b", 0, 0.5, 0.7335], ["Sn", "1c", 0.5, 0, 0.3894], ["Sn", "1d", 0.5, 0.5, 0.9078]], "relaxed_in": "r²SCAN", "starting_structure": "a calculated one from the Alexandria database"}, "values": {"mean_charges_e": {"La": 1.32, "Ir": -1.8, "Sn": -1.16}, "charges_of_unlike_sites_e": {"La1": 1.27, "La2": 1.34, "La3": 1.34, "La4": 1.33, "Sn1": -1.2, "Sn2": -1.03, "Sn3": -1.25}, "mean_basin_volumes_Å3": {"La": 25.6, "Ir": 31.5, "Sn": 36.0}}, "ground_state": {"method": "r²SCAN", "program": "our DFT code", "energy_above_hull_meV_per_atom": 92, "magnetic_order": "none"}, "run_times": {"this_property": ["Our DFT code, r²SCAN single point with Bader charges (8 atoms, 384 k-points): 71 s on 4 vCPUs (Intel Xeon)."]}}